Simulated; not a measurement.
{"formula": "Ba2Pt4Ga3Sn", "space_group": "P-4m2", "property": "Mössbauer parameters", "of": {"nucleus": "119Sn"}, "method": {"name": "r²SCAN", "program": "dft", "known_error": "In our tests its isomer shifts missed 27 measured ones by 0.12 mm/s on average, and its splittings were typically a quarter off, and too large for tin(II)."}, "notes": ["The parameters are for atoms at rest. Velocities are for the γ ray of 23.87 keV. The splitting has the sign of eQVzz, for the excited level's tabulated quadrupole moment Q of −132 mb (Stone, IAEA, INDC(NDS)-0833, 2021).", "The isomer shift is against CaSnO₃ or SnO₂, from the density at the nucleus by a straight line that is fitted to the measured shifts of 27 sites. How well it ranks similar crystals hasn't been tested.", "Spin–orbit coupling is left out, which can move the gradients at and beside Pt and Sn. In our tests it moved some heavy elements' by next to nothing, and Bi's in Bi₂Se₃ by over half."], "values": {"sites": {"Sn": {"isomer_shift_mm_per_s": 1.85, "quadrupole_splitting_mm_per_s": 0.66, "Vzz_1e21_V_per_m2": -7.95, "asymmetry": 0, "Vzz_axis": "along c"}}}, "structure": {"cell": {"a": 4.582, "c": 10.373}, "sites": [["Ba", "2g", 0, 0.5, 0.2397], ["Pt", "1a", 0, 0, 0], ["Pt", "1b", 0.5, 0.5, 0], ["Pt", "2g", 0, 0.5, 0.6337], ["Ga", "1c", 0.5, 0.5, 0.5], ["Ga", "2g", 0, 0.5, 0.8851], ["Sn", "1d", 0, 0, 0.5]], "relaxed_in": "r²SCAN", "starting_structure": "a calculated one from the Alexandria database"}, "ground_state": {"method": "r²SCAN", "program": "dft", "energy_above_hull_meV_per_atom": 48, "magnetic_order": "none"}, "notes_on_the_results": {"notes": ["By Löwdin's projections, Sn's valence shell holds 1.35 s and 2.57 p electrons, of which the p orbital along the axis of Vzz holds 0.92 electrons, and the two across it 0.82 each on average. These counts move charge from anions to cations, so they compare only between sites with like neighbours, and to about 0.03 electron. In our tests an imbalance of under 0.2 electron followed the gradient poorly. In a few test crystals an s electron was worth about +3.6 mm/s of shift, and a p electron −0.4."]}, "run_times": {"this_property": ["r²SCAN single point with electric field gradients, 2 runs (10 atoms): 17 s (864 k-points) and 31 s (1,800 k-points) on 16 vCPUs (AMD EPYC).", "r²SCAN single point (10 atoms, 384 k-points): 40 s on 4 vCPUs (AMD EPYC).", "Together these used 15 vCPU-minutes."]}}